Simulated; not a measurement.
{"formula": "Ti3ZnO", "space_group": "Cmcm", "property": "phonon-limited electrical resistivity", "method": {"name": "Harmonic phonons and their coupling to the electrons by linear response in r²SCAN, without spin–orbit coupling, and then the Boltzmann equation, whose result our own script scales to the converged plasma energy", "program": "dft", "known_error": "In our tests it gave 0.35 to 1.6 times the measured resistivities of 37 compounds, and typically 0.85 times."}, "notes": ["The mesh of phonons stands for a supercell 12 Å wide. The electrons' smearing of 0.4 eV, with which the phonons were calculated, can hide a weak charge-density wave. For the sums over the Fermi surface, the phonons and their coupling were interpolated onto a much denser mesh.", "The resistivity that is given without an axis is the inverse of the conductivity's mean over directions, the mean free path is a mean too, and the plasma energy a root mean square.", "In our tests on 20 superconductors, λ in r²SCAN was typically 1.5 times the value inferred from experiment."], "caution": "Some of these results are doubtful; see the notes after them.", "structure": {"cell": {"a": 3.078, "b": 10.456, "c": 8.321}, "sites": [["Ti", "4c", 0, 0.0411, 0.25], ["Ti", "8f", 0, 0.3711, 0.0384], ["Zn", "4c", 0, 0.7488, 0.25], ["O", "4a", 0, 0, 0]], "relaxed_in": "r²SCAN", "starting_structure": "a calculated one from the Open Quantum Materials Database"}, "values": {"resistivity_300K_microohm_cm": 45, "resistivity_by_axis_300K_microohm_cm": {"a": 23, "b": 110, "c": 73}, "resistivity_rise_300K_percent_per_K": 0.4, "resistivity_77K_microohm_cm": 4.8, "resistivity_of_8nm_wire_along_best_of_three_axes_300K_microohm_cm": 27, "current_weighted_mean_free_path_300K_nm": 3.2, "drude_lifetime_300K_fs": 9.6, "electronic_thermal_conductivity_by_wiedemann_franz_300K_W_per_m_K": 16, "plasma_energy_eV": 3.4, "plasma_energy_by_axis_eV": {"a": 4.8, "b": 2.0, "c": 2.6}, "root_mean_square_fermi_speed_1e6_m_per_s": 0.31, "states_of_both_spins_at_fermi_level_per_eV_per_atom": 0.6, "electron_phonon_coupling_lambda": 0.41, "transport_electron_phonon_coupling": 0.47, "phonon_energy_below_which_half_of_the_transport_coupling_lies_meV": 26, "phonon_energy_below_which_half_of_the_resistivity_at_77K_lies_meV": 19}, "ground_state": {"method": "r²SCAN", "program": "dft", "energy_above_hull_meV_per_atom": 0, "magnetic_order": "none"}, "notes_on_the_results": {"notes": ["In μΩ cm, the resistivity is 1207 times the transport coupling, λ_tr, over the square of the plasma energy in eV, times 0.91 for how fully 300 K excites the phonons, and times 1.00 for the rest: the current favours the states that scatter least, and the bands change within kT of the Fermi level. The rise with temperature and the value at 77 K are by Ziman's formula, which at 77 K lay 10 to 80% above the full Boltzmann equation in our tests.", "The wire is a square one along a, the best of three directions at right angles, whose walls scatter every electron diffusely. Wires in other directions may differ: in our two tests on cubic metals, they gave up to 7% more in NiAl, and about twice as much in ReO₃.", "The mean free path isn't scaled to the converged plasma energy, and its convergence with the mesh for the Fermi surface wasn't checked. With an eighth of the points on the mesh for the Fermi surface, the resistivity comes out within 1%, and the wire's differs by under 1%. The full mesh's density of states is within 3% of the converged one. The phonons' own mesh wasn't refined. At q = (0, 0, 0.5), q = (0, 1, 0.5) and q = (0.5, 0.5, 0) in the reciprocal axes of the cell that is given, where a distortion would double the primitive cell, the phonons are merely interpolated, so an instability there could be missed."]}, "run_times": {"this_property": ["r²SCAN single point, 2 runs (10 atoms): 5 s (80 k-points) and 18 s (648 k-points) on 4 vCPUs.", "r²SCAN relaxation (10 atoms, 288 k-points, 3 steps): 25 s on 4 vCPUs (Intel Xeon Platinum 8488C).", "r²SCAN DFPT electron–phonon coupling with its ground state, Boltzmann resistivity and Eliashberg equations (10 atoms, 324 k-points, 12-point q-mesh, 6,144-point fine k- and q-mesh): 3.5 h on 60 vCPUs (Intel Xeon).", "Together these used 213 vCPU-hours."]}}